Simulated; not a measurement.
{"formula": "(N2H6)Cl2", "space_group": "Pa-3", "property": "electric field gradients and quadrupole couplings", "method": {"name": "r²SCAN+rVV10", "program": "dft", "known_error": "In our tests on 74 crystals, 83 quadrupole couplings of various elements lay typically 10% from the measured ones, and within 25% four times in five, though small ones can be far off."}, "notes": ["The gradients are for atoms at rest. Vzz is the tensor's principal value of largest size. A coupling is the size of eQVzz/h, for the isotope's tabulated quadrupole moment Q (Stone, IAEA, INDC(NDS)-0833, 2021).", "Our tests had no ²H, and no ¹⁴N in a molecule. Where water or a CH₃, NH₃ or NH₄ group turns, a measured coupling is an average, and can be far smaller.", "The remaining notes are on the crystal's structure and ground state.", "In a crystal of molecules, the gap in r²SCAN+rVV10 was typically 35 to 45% narrower than by G₀W₀ in our tests."], "caution": "The crystal's structure or ground state is in some doubt; see the notes after the results.", "values": {"sites": {"N": {"Vzz_1e21_V_per_m2": 8.25, "asymmetry": 0.0, "isotope": "14N", "quadrupole_coupling_size_MHz": 4.08, "highest_NQR_line_MHz": 3.06}, "H": {"Vzz_1e21_V_per_m2": 2.24, "asymmetry": 0.09, "isotope": "2H", "quadrupole_coupling_size_MHz": 0.155, "highest_NQR_line_MHz": 0.119}, "Cl": {"Vzz_1e21_V_per_m2": -2.47, "asymmetry": 0.0, "Vzz_axis": "along ⟨111⟩", "isotope": "35Cl", "quadrupole_coupling_size_MHz": 4.88, "highest_NQR_line_MHz": 2.44}}}, "structure": {"cell": {"a": 7.811}, "sites": [["N", "8c", 0.0532, 0.0532, 0.0532], ["H", "24d", 0.0257, 0.6402, 0.3811], ["Cl", "8c", 0.278, 0.278, 0.278]], "relaxed_in": "r²SCAN+rVV10", "starting_structure": "a measured one from the Crystallography Open Database"}, "ground_state": {"method": "r²SCAN+rVV10", "program": "dft", "energy_above_hull_meV_per_atom": 116, "magnetic_order": "none"}, "notes_on_the_results": {"notes": ["Among the atoms of Cl, Vzz lies along 4 different directions.", "By Löwdin's projections, Cl's p orbital along the axis of Vzz holds 1.93 electrons, and the two across it 1.87 each on average. These counts move charge from anions to cations, so they compare only between sites with like neighbours, and to about 0.03 electron. In our tests an imbalance of under 0.2 electron followed the gradient poorly.", "The remaining notes are on the crystal's structure and ground state.", "Learned potentials relaxed some other structures of this formula and put them higher, and DFT didn't calculate them, so one may still be lower."]}, "run_times": {"this_property": ["r²SCAN+rVV10 single point with electric field gradients (40 atoms, 5×5×5 k-mesh): 6 s on 16 vCPUs (Intel Xeon).", "r²SCAN+rVV10 single point (40 atoms, 5×5×5 k-mesh): 7 s on 16 vCPUs (AMD EPYC).", "Together these used 3.5 vCPU-minutes."]}}